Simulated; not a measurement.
{"formula": "K3USn2Te6", "space_group": "C2/m", "property": "relaxed structure and formation energy", "method": {"name": "r²SCAN+rVV10", "program": "dft", "known_error": "On compounds of Pa to Cm in our tests, with or without rVV10, it missed over 50 measured formation enthalpies by 0.07 to 0.08 eV per atom and 147 volumes by 2.2% on average. Its competing phases and elements may have used any of our builds. Put on one zero, their energies agreed within 0.13 meV per atom in nine of ten, but about one magnetic run in fifty ended in another state."}, "notes": ["A learned potential took the relaxation's first steps, and DFT finished it. No distortion of lower symmetry was looked for, except any that an order of spins or orbitals brings, so the crystal may be unstable against one.", "The values with spin–orbit coupling rest on a further run, with no atom moved and the spins started along c. All the others leave it out. With Pa to Cm we haven't tested the coupling's effect on the formation energy against measurement, and it can differ much between functionals and between programs.", "The hull is built from a list of measured and predicted phases of these elements, in the same method. Most of those were relaxed by a learned potential and then loosely by DFT, which in a few left the potential's cell as it was.", "In our tests the cohesive energies of Th to Cm missed by up to 1 eV per atom.", "A label such as K1 counts that element's sites, in the structure's order.", "The formation energy is relative to bcc K, α-U, grey Sn and trigonal Te.", "Our list of phases has no other structure of this formula, so none was compared.", "A partly filled 5f shell has several states in r²SCAN, and a calculation can end in one that is up to 0.1 eV per atom above the lowest, with another gap and another ranking of the magnetic orders.", "The moments on uranium are the spins alone, without the orbital moment, which opposes the spin and is usually as large or larger. The real moments on uranium, and their order, may be quite different, or they may vanish.", "Uranium has no stable isotope, so this crystal is radioactive.", "Its gap is called direct or indirect in the zone of the magnetic cell, which is twice as large as the crystal's primitive cell and folds its bands.", "r²SCAN+rVV10 can choose the wrong magnetic order, or give one to a crystal that really has none."], "caution": "Some of these results are doubtful; see the notes after them.", "values": {"formation_energy_eV_per_atom": -0.887, "energy_above_hull_meV_per_atom": 9, "cohesive_energy_eV_per_atom": 3.45, "band_gap_eV": 0.38, "gap_is_direct": false, "least_direct_gap_eV": 0.44, "density_g_per_cm3": 5.23, "volume_Å3_per_atom": 35.94, "magnetic_order": "antiferromagnetic", "kind_of_order_is_decided_in_this_method": true, "net_moment_μB_per_formula_unit": 0.0, "formation_energy_with_spin_orbit_eV_per_atom": -0.891, "band_gap_with_spin_orbit_eV": 0.43, "dimensions_of_bonding": 3, "is_polar": false, "nearest_neighbours_Å": {"U–Te": 3.01, "Sn–Te": 3.16, "K–Te": 3.47}, "neighbours": {"K1": "6 Te (4 at 3.48 and 2 at 3.60 Å) [KTe₆ octahedron, angles 78 to 102°]", "K2": "6 Te (2 at 3.47, 2 at 3.52 and 2 at 3.54 Å) [KTe₆ octahedron, angles 77 to 101°]", "U": "6 Te (4 at 3.01 and 2 at 3.02 Å) [UTe₆ octahedron, angles 87 to 93°]", "Sn": "6 Te (2 at 3.16, 2 at 3.17 and 2 at 3.18 Å) [SnTe₆ octahedron, angles 82 to 96°]", "Te1": "1 U at 3.02 Å, 2 Sn at 3.16 Å and 3 K (2 at 3.52 and 1 at 3.60 Å)", "Te2": "1 U at 3.01 Å, 2 Sn at 3.17 and 3.18 Å and 3 K (1 at 3.47, 1 at 3.48 and 1 at 3.54 Å)"}, "lowest_mixture_of_other_formulas": [{"formula": "K3U2SnTe6", "space_group": "C2/m", "share_of_atoms": 0.5, "formation_energy_eV_per_atom": -1.092, "structure_is_from": "Alexandria"}, {"formula": "K2SnTe3", "space_group": "Cmce", "share_of_atoms": 0.375, "formation_energy_eV_per_atom": -0.839, "structure_is_from": "the Materials Project"}, {"formula": "SnTe", "space_group": "Fm-3m", "share_of_atoms": 0.125, "formation_energy_eV_per_atom": -0.283, "structure_is_from": "the Materials Project"}], "energy_above_that_mixture_meV_per_atom": 9}, "structure": {"cell": {"a": 7.924, "b": 13.717, "c": 8.363, "beta": 108.39}, "sites": [["K", "2a", 0, 0, 0], ["K", "4g", 0, 0.3266, 0], ["U", "2d", 0, 0.5, 0.5], ["Sn", "4h", 0, 0.1653, 0.5], ["Te", "4i", 0.2523, 0, 0.7101], ["Te", "8j", 0.2282, 0.3405, 0.7077]], "relaxed_in": "r²SCAN+rVV10", "before_relaxation": {"source": "a calculated one from the Alexandria database", "space_group": "C2/m", "cell": {"a": 8.017, "b": 13.886, "c": 8.48, "beta": 108.39}, "sites": [["K", "2a", 0, 0, 0], ["K", "4g", 0, 0.3267, 0], ["U", "2d", 0, 0.5, 0.5], ["Sn", "4h", 0, 0.1655, 0.5], ["Te", "4i", 0.2542, 0, 0.706], ["Te", "8j", 0.2258, 0.3422, 0.7046]]}}, "notes_on_the_results": {"notes": ["Through its 6 Te, U shares edges with 6 Sn. Through its 6 Te, Sn shares edges with 3 U and 3 Sn. That count leaves out K.", "The relaxed crystal is itself among the listed phases, one from Alexandria.", "Spin–orbit coupling changes the gap by at most a third, and on average narrows the direct gaps by under a third of the least one, so the bands are taken not to be inverted by it. Its band edges weren't searched for again with spin–orbit coupling, so its gap with that may be too wide.", "In r²SCAN+rVV10, a gap as narrow as this crystal's is often half the real one, or less."]}, "run_times": {"relaxation_and_ground_state": ["The learned potential PET-OMat, first guess at the structure, which DFT may not use (12 atoms): 7 s on 4 vCPUs (AMD EPYC).", "r²SCAN+rVV10 single point, 2 runs (12 atoms): 15 s (45 k-points, light settings) and 18 s (3×3×3 k-mesh, spin-polarised) on 4 vCPUs.", "r²SCAN+rVV10 single point, 10 runs (spin-polarised): from 7 s (12 atoms, 48 k-points, light settings) to 18 s (12 atoms, 4×4×4 k-mesh, light settings) on 16 vCPUs, summing to 2.2 min.", "r²SCAN+rVV10 relaxation, 4 runs (spin-polarised): from 54 s (12 atoms, 96 k-points, 2 steps) to 3.5 min (12 atoms, 45 k-points, 7 steps) on 16 vCPUs, summing to 9.9 min.", "r²SCAN+rVV10 single point with band energies, 4 runs (24 atoms, spin-polarised): from 27 s (48 k-points, bands at 10 k-points) to 96 s (48 k-points, bands at 82 k-points) on 16 vCPUs (AMD EPYC), summing to 3.3 min.", "r²SCAN+rVV10+SOC single point with band energies (24 atoms, 18 k-points, bands at 10 k-points): 2.6 min on 16 vCPUs (Intel Xeon).", "Together these used 4.9 vCPU-hours."]}}